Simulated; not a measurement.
{"formula": "NaBaB9O15", "space_group": "R3c", "property": "electric field gradients and quadrupole couplings", "method": {"name": "r²SCAN", "program": "dft", "known_error": "In our tests on 74 crystals, 83 quadrupole couplings of various elements lay typically 10% from the measured ones, and within 25% four times in five, though small ones can be far off."}, "notes": ["The gradients are for atoms at rest. Vzz is the tensor's principal value of largest size. A coupling is the size of eQVzz/h, for the isotope's tabulated quadrupole moment Q (Stone, IAEA, INDC(NDS)-0833, 2021). A site's number counts its element's sites in the structure's order.", "The remaining notes are on the crystal's structure and ground state.", "The gap in r²SCAN is typically 20 to 30% too narrow, by our tests."], "structure": {"cell": {"a": 11.117, "c": 17.438}, "sites": [["Na", "6a", 0, 0, -0.0001], ["Ba", "6a", 0, 0, 0.2202], ["B", "18b", 0.0557, 0.453, 0.0477], ["B", "18b", 0.1074, 0.3368, 0.7739], ["B", "18b", 0.1211, 0.3865, 0.1653], ["O", "18b", 0.0107, 0.256, 0.1598], ["O", "18b", 0.0837, 0.4078, 0.389], ["O", "18b", 0.0961, 0.5373, 0.9856], ["O", "18b", 0.1515, 0.4817, 0.1061], ["O", "18b", 0.2083, 0.434, 0.2265]], "relaxed_in": "r²SCAN", "starting_structure": "a calculated one from the Materials Project"}, "values": {"sites": {"Na": {"Vzz_1e21_V_per_m2": 0.66, "asymmetry": 0.0, "isotope": "23Na", "quadrupole_coupling_size_MHz": 1.66, "highest_NQR_line_MHz": 0.829}, "Ba": {"Vzz_1e21_V_per_m2": 14.5, "asymmetry": 0.0, "isotope": "137Ba", "quadrupole_coupling_size_MHz": 82.8, "highest_NQR_line_MHz": 41.4}, "B1": {"Vzz_1e21_V_per_m2": 2.63, "asymmetry": 0.26, "Vzz_axis": "at 88° to its shortest bond (to O)", "isotope": "11B", "quadrupole_coupling_size_MHz": 2.58, "highest_NQR_line_MHz": 1.3}, "B2": {"Vzz_1e21_V_per_m2": 0.21, "asymmetry": 0.41, "Vzz_axis": "at 43° to its shortest bond (to O)", "isotope": "11B", "quadrupole_coupling_size_MHz": 0.207, "highest_NQR_line_MHz": 0.107}, "B3": {"Vzz_1e21_V_per_m2": 2.59, "asymmetry": 0.27, "Vzz_axis": "at 88° to its shortest bond (to O)", "isotope": "11B", "quadrupole_coupling_size_MHz": 2.55, "highest_NQR_line_MHz": 1.29}, "O1": {"Vzz_1e21_V_per_m2": 8.24, "asymmetry": 0.55, "isotope": "17O", "quadrupole_coupling_size_MHz": 5.1, "highest_NQR_line_MHz": 1.45}, "O2": {"Vzz_1e21_V_per_m2": 8.3, "asymmetry": 0.59, "isotope": "17O", "quadrupole_coupling_size_MHz": 5.14, "highest_NQR_line_MHz": 1.45}, "O3": {"Vzz_1e21_V_per_m2": 8.47, "asymmetry": 0.63, "isotope": "17O", "quadrupole_coupling_size_MHz": 5.24, "highest_NQR_line_MHz": 1.47}, "O4": {"Vzz_1e21_V_per_m2": 7.75, "asymmetry": 0.32, "isotope": "17O", "quadrupole_coupling_size_MHz": 4.8, "highest_NQR_line_MHz": 1.41}, "O5": {"Vzz_1e21_V_per_m2": 8.21, "asymmetry": 0.59, "isotope": "17O", "quadrupole_coupling_size_MHz": 5.08, "highest_NQR_line_MHz": 1.44}}}, "ground_state": {"method": "r²SCAN", "program": "dft", "energy_above_hull_meV_per_atom": 0, "magnetic_order": "none"}, "notes_on_the_results": {"notes": ["By Löwdin's projections, B1's p orbital along the axis of Vzz holds 0.50 electrons, and the two across it 0.61 each on average; B2's p orbital along the axis of Vzz holds 0.57 electrons, and the two across it 0.58 each on average; B3's p orbital along the axis of Vzz holds 0.50 electrons, and the two across it 0.61 each on average. These counts move charge from anions to cations, so they compare only between sites with like neighbours, and to about 0.03 electron. In our tests an imbalance of under 0.2 electron followed the gradient poorly."]}, "run_times": {"this_property": ["r²SCAN single point with electric field gradients (52 atoms, 80 k-points): 18 s on 16 vCPUs (AMD EPYC).", "r²SCAN single point (52 atoms, 80 k-points): 32 s on 16 vCPUs (AMD EPYC).", "Together these used 13 vCPU-minutes."]}}